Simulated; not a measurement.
{"formula": "YCuS2", "space_group": "Pnma", "property": "point defect", "of": {"defect": "Cr on Cu's site"}, "method": {"name": "DD-RSH-CAM supercell at one k-point, with the atoms held where r²SCAN left them after a search in PBEsol, and corrected for its size", "program": "Our DFT code for the hybrid's energies, with VASP 6.6.1 for the search and the defect's orbitals, our DFT code for the band gap and the permittivities, and pydefect 0.10.1 for the correction", "known_error": "Only four levels of V to Ni in semiconductors were checked, which were 0.5 eV from measured ones on average and up to 1.2. Those checks against measurement, and any on this hybrid's levels in the notes, took its energies from VASP, and weren't repeated with our DFT code's, which are used here."}, "notes": ["Charges from +3 to −3 were calculated, in a supercell of 64 atoms whose images lie 10.1 Å apart. There, at one mean-value k-point, away from Γ, VASP relaxed 36 defect structures with PBEsol, and then, with r²SCAN, the best at each charge that the defect held. A relaxation stops, often at its first step in the second functional, once it is predicted to gain under 4 meV more in the first or 8 meV in the second, and that gain is counted. One that runs out of steps may have up to 50 meV left. The size correction (after Kumagai and Oba) uses a static permittivity of 13.3 to 16.0 by axis.", "Where Cr has a partly filled d or f shell, its levels are less sure, since its structures and spins are r²SCAN's, and a hybrid too can misplace such a shell.", "Only the nearest neighbours are listed, so longer bonds may be left out.", "The remaining notes are on the crystal's structure and ground state.", "r²SCAN puts Cu's and Ag's filled d levels too high, so such a compound's gap is typically 0.6 to 1.1 eV too narrow, and can close."], "caution": "Some of these results are doubtful; see the notes after them.", "structure": {"cell": {"a": 13.454, "b": 3.946, "c": 6.245}, "sites": [["Y", "4c", 0.1345, 0.25, 0.0023], ["Cu", "4c", 0.4565, 0.25, 0.1218], ["S", "4c", 0.2979, 0.25, 0.2562], ["S", "4c", 0.4612, 0.25, 0.7461]], "relaxed_in": "r²SCAN", "starting_structure": "a measured one from the Crystallography Open Database"}, "values": {"host_band_gap_eV": 3.1, "stable_charges": [1, 0], "transition_levels": [{"charges": "+1/0", "above_valence_band_eV": 1.58, "below_conduction_band_eV": 1.52}]}, "ground_state": {"method": "r²SCAN", "program": "our DFT code", "energy_above_hull_meV_per_atom": 0, "magnetic_order": "none"}, "notes_on_the_results": {"notes": ["VASP then ran DD-RSH-CAM on six of the defect's structures and on the perfect cell, with the atoms held. Those are the states that were stable in r²SCAN or might become so, and the hybrid hasn't tested any other charge. The valence-band top is the perfect cell's highest level, moved by r²SCAN's step from its k-point to the true top, and the gap of 3.1 eV is DD-RSH-CAM's by our DFT code. DD-RSH-CAM's share of exact exchange falls from 100% at short range to 14% at long range, which is the inverse of the crystal's electronic permittivity, and is half way between at 0.4 Å. In our tests DD-RSH-CAM gives Cu₂O its measured gap, but makes those of CuCl, CuBr and CuI 0.5 to 0.8 eV too wide. Our DFT code then ran each of VASP's DD-RSH-CAM supercells again, with its own PAW files, starting from VASP's spins, and sought no other spin. The hybrid's energies and forces, the potentials for its size corrections and the perfect cell's levels are all our DFT code's. VASP's runs give only the shapes and heights of the defect's orbitals, which decide whether a state counts, and the atoms' shares of the spin.", "As the Fermi level rises through the gap, the defect's charge goes from +1 to 0. (+1/0) lies 1.58 eV above the valence-band top and 1.52 eV below the conduction-band bottom. No negative state was found to be stable in the gap (though the crossing (0/−1) lies only 0.10 eV inside the conduction band).", "Counting from the valence-band top, the study from r²SCAN's energies, in HSE06's gap of 2.7 eV, has (+2/+1) at 0.42 eV; (+1/0) at 1.06 eV; (0/−1) at 2.65 eV. That puts (+2/+1) 2.24 eV, (+1/0) 1.61 eV and (0/−1) 0.02 eV below HSE06's conduction-band bottom.", "At a charge of +1, with four unpaired electrons and 97% of the atoms' spin on one Cr, it has 4 S at 2.33 to 2.41 Å and 2 Cu at 2.76 Å, where Cu had 4 S at 2.29 to 2.41 Å and 2 Cu at 2.75 Å. At a charge of 0, with five unpaired electrons and 92% of the atoms' spin on one Cr, it has 4 S at 2.41 to 2.45 Å and 2 Cu at 2.79 Å, where Cu had 4 S at 2.29 to 2.41 Å and 2 Cu at 2.75 Å.", "Another form of this crystal is 1 meV per atom lower, so this one may be unstable to a distortion that this supercell can't hold."]}, "run_times": {"this_property": ["Our DFT code, r²SCAN DFPT permittivity and Born charges with their ground state (16 atoms, 48 k-points, further k-points of its own for the field's response): 52 s on 16 vCPUs (AMD EPYC).", "Our DFT code, RPA@r²SCAN dielectric matrix at one q-point with its ground state (16 atoms, 4 k-points, 1,383 empty bands, 150 eV screening cutoff): 49 s on 16 vCPUs (AMD EPYC).", "Our DFT code, DD-RSH-CAM single point (16 atoms, 30 k-points): 91 s on 16 vCPUs (AMD EPYC).", "Our DFT code, DD-RSH-CAM's screened stand-in single point with band energies (16 atoms, 30 k-points, bands at 4 k-points): 1.9 min on 16 vCPUs (AMD EPYC).", "Our DFT code, r²SCAN single point (16 atoms, 30 k-points): 10 s on 4 vCPUs (AMD EPYC).", "Our DFT code, HSE06 single point with band energies (16 atoms, 30 k-points, bands at 4 k-points): 1.8 min on 16 vCPUs (AMD EPYC).", "Our DFT code, r²SCAN single point with band energies (16 atoms, 64 k-points, bands at 4 k-points): 16 s on 4 vCPUs (AMD EPYC).", "Our DFT code, r²SCAN DFPT Γ-point phonons, permittivity and Born charges with their ground state (16 atoms, 48 k-points, further k-points of its own for the field's response): 88 s on 16 vCPUs (AMD EPYC).", "pydefect, finite-size charge corrections, 48 runs: 2 to 4 s each on 4 vCPUs, summing to 1.9 min.", "Our DFT code, DD-RSH-CAM single point of a supercell, 7 runs (64 atoms, 1 k-point): from 8.5 min to 31 min (spin-polarised) on 4 vCPUs (Intel Xeon), summing to 2.3 h.", "Its runs, timed or not, include those on the perfect crystal, and the semilocal search for the defect's structures."]}}